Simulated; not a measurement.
{"fragment": "Mo(cyclo[CCHCHCHCHCH])(C6H6)", "formula": "MoC12H11", "abbreviations": {"C6H6": "benzene, C6H6"}, "face": "β-Mo₂N(001)", "about": "Part of a network of reactions for the thermal atomic layer deposition of Mo2N on itself. The slab was cut from the crystal at rev-vdW-DF2's lattice (a = 4.244, c = 7.987 Å), and is 10.3 Å thick, with its lowest 67% of atoms held and Mo and N outermost. In rev-vdW-DF2 it had the lowest surface energy of 12 endings with the film's own formula, of 8 low-index faces that aren't polar, each in its smallest cell. In rev-vdW-DF2's tests of this slab with Cl, CO and an adatom, a finer k-mesh than the energies' moved an energy of adsorption by up to 0.03 eV (1.3%), a wider cell (where the site was the same) by 0.01 eV (0.4%), and more held layers by 0.01 eV (0.6%), where the percentages are of those energies' mean size. In rev-vdW-DF2 3.5% of the bulk crystal's phonon modes are imaginary, down to 125i cm⁻¹, so it may distort, though this slab didn't. By that functional's static energies this ending would take up more N wherever the film is stable, so a lone fragment here binds to a face that would probably be partly covered. Vibrations are taken on a rigid slab, so by the reduced mass the stretch of a bond to one of its N, other than H's, can be a quarter or more too low. The film is taken to be this form of the crystal, though it may grow in another, or be amorphous.", "method": "Plane-wave PAW DFT. rev-vdW-DF2 made the structures and vibrations, from starts that learned potentials proposed, and r²SCAN+rVV10, optB88-vdW and RPBE are single points on those structures. optB88-vdW is close kin to rev-vdW-DF2, so their agreement shows little, and RPBE has no dispersion, so it binds large fragments too weakly. A star marks what is adsorbed. Each fragment is alone in its cell on a clean face, where a film that grows is crowded and rough. Energies are electronic, with no zero-point energy unless they say so. The slab is Mo108N54, with its lowest 108 atoms held, in a cell of 1.62 nm² by 27.5 Å, with a dipole correction. Its k-mesh is 2×2 shifted for structures and 2×2 shifted for energies, which are extrapolated from a Gaussian smearing of 0.2 eV. Each energy had a search for lower electronic states. rev-vdW-DF2's also tested for a magnet, and the other methods have spin only where it found one. Free molecules and solids were relaxed in rev-vdW-DF2 too, in cells and meshes of their own, and each method has one cutoff for them and the slab. Atoms count as bonded within 1.22 times the sum of their covalent radii plus 0.1 Å, and hollows of different stacking aren't told apart. Wavenumbers are with the slab held still, so by the reduced mass the stretch of a bond to one of its atoms is too low, by up to about half where that atom is much the lighter.", "search": "The learned potential PET-MAD relaxed 112 starts, which were made by docking it at random sites. It then tried 96 changes to the lowest. Another learned potential relaxed 144 more starts. DFT relaxed 3 of the proposed structures.", "known_errors": ["Against 9 binding energies of H, O and small molecules on Ru, Rh and Ir, derived from measurements, the mean absolute error was 0.33 eV (29% of the mean size) in rev-vdW-DF2, 0.49 (43%) in r²SCAN+rVV10, 0.33 (29%) in optB88-vdW and 0.29 (25%) in RPBE. In rev-vdW-DF2, all of them were too strong. RPBE's error is mostly that of NH₃ and two alkanes, which it binds too weakly or not at all. In rev-vdW-DF2, 7 differences between them of over 0.2 eV (0.61 on average) were 25% off, and 100% had the right sign. So rev-vdW-DF2 missed our pass mark (0.2 eV and 25%, with differences under 50% off and 85% right in sign). Trends between faces are barely tested. No measured case had a halogen, a precursor or a large ligand, or was on Mo or a compound.", "In all 26 whole reactions that were checked against tabulated enthalpies (of metal halides, carbonyls and RuO₄), all four methods put the way from the gaseous precursor to the film too far uphill, by a mean 1.6 to 1.9 eV a molecule (47% to 57% of the mean size). Their spread doesn't show this error, and how it's shared among the steps is unknown.", "A random 75 early fragments were searched again, about three times as hard and from another seed. In rev-vdW-DF2 that found a state over 0.1 eV lower (3% of a mean formation energy) in 6 of them, by at most 0.8 eV. The larger ones among them had had about 50 to 65 starts on PET-MAD, where later ones have 112."], "first_starts_that_became_something_else_on_PET-MAD": {"Mo(cyclo[CCHCHCHCHCH])2* + H*": 3, "Mo(cyclo[CCCHCHCHCH])(C6H6)* + H*": 2, "Mo([CH]1[C]23[CH]14[CH]21[CH][CH]341)(C6H6)*": 1, "MoH(cyclo[CCHCCHCHCH])(C6H6)*": 1, "others": 4}, "formation_energy_eV": {"reaction": "Mo(solid) + 12 CH4(g) → Mo(cyclo[CCHCHCHCHCH])(C6H6)* + 18.5 H2(g)", "rev-vdW-DF2": 10.08, "r²SCAN+rVV10": 11.35, "optB88-vdW": 10.02, "RPBE": 14.64, "range": "4.62 eV, 40% of their mean size (1.33 eV without RPBE)", "signs": "agree"}, "in_rev-vdW-DF2": {"bonded": "Mo to 4 Mo; C to 1 Mo (×9); C to 2 Mo", "bonds_to_the_slab_Å": {"Mo1–Mo(s)": [2.42, 2.52, 2.92, 3.16], "C2–Mo(s)": [2.68], "C8–Mo(s)": [2.31], "C10–Mo(s)": [2.53, 2.62], "C12–Mo(s)": [2.25], "C14–Mo(s)": [2.4], "C15–Mo(s)": [2.22], "C17–Mo(s)": [2.43], "C19–Mo(s)": [2.54], "C21–Mo(s)": [2.25], "C23–Mo(s)": [2.34]}, "own_bonds_Å": {"Mo1–C2": 2.46, "Mo1–C4": 2.1, "C2–C4": 1.47, "Mo1–C6": 2.46, "C4–C6": 1.44, "C6–C8": 1.48, "C8–C10": 1.44, "C2–C12": 1.51, "C10–C12": 1.46, "Mo1–C14": 2.1, "C14–C15": 1.48, "C15–C17": 1.48, "C17–C19": 1.41, "C19–C21": 1.47, "C14–C23": 1.43, "C21–C23": 1.49}, "bader_charge_e": -1.54, "bader_charges_e": {"Mo1": 0.75, "C2": -0.22, "C4": -0.23, "C6": -0.15, "C8": -0.2, "C10": -0.17, "C12": -0.19, "C14": -0.48, "C15": -0.22, "C17": -0.17, "C19": -0.14, "C21": -0.19, "C23": -0.2}, "work_function_eV": {"clean": 4.16, "with_it": 3.72}, "d_band_centre_of_the_bonded_atoms_when_clean_eV": -0.31, "largest_move_of_a_slab_atom_Å": 0.41, "wavenumbers_cm-1": "90 101 118 132 165 180 184 194 232 260 275 286 309 310 349 444 467 499 539 544 548 556 595 599 617 644 659 686 700 709 731 762 808 821 834 837 847 850 896 897 918 927 966 979 1050 1056 1081 1115 1118 1170 1233 1261 1263 1285 1303 1309 1326 1338 1343 1373 1417 2942 2980 2994 3002 3005 3014 3034 3043 3053 3062 3069", "poses_and_their_eV_above_it_on_the_structures_mesh": [["Mo to 4 Mo; C to 1 Mo (×9); C to 2 Mo", 0.0], ["Mo to 4 Mo; C to 1 Mo (×8); C to 2 Mo (×2); H to 1 Mo (×2)", 0.03], ["Mo to 4 Mo and 1 N; C to 1 Mo (×4); C to 2 Mo (×4); H to 1 Mo (×3)", 0.33]], "structure_Å": "Mo1 0.00 0.00 1.51; C2 0.38 2.30 2.29; H3 -0.50 2.75 2.76; C4 0.94 1.14 3.01; H5 0.49 0.77 3.94; C6 2.17 0.59 2.50; H7 2.57 -0.29 3.00; C8 3.18 1.54 1.98; H9 4.20 1.34 2.37; C10 2.80 2.92 1.86; H11 3.54 3.69 2.12; C12 1.40 3.32 1.85; H13 1.21 4.32 2.27; C14 -1.37 -1.56 1.84; C15 -2.71 -0.93 1.83; H16 -2.79 0.04 2.34; C17 -3.89 -1.81 1.99; H18 -4.79 -1.37 2.42; C19 -3.75 -3.21 2.00; H20 -4.58 -3.81 2.38; C21 -2.45 -3.87 1.86; H22 -2.35 -4.81 2.41; C23 -1.25 -2.99 1.88; H24 -0.33 -3.43 2.28; Mo(s) 1.67 -0.28 -0.22; Mo(s) -2.56 -0.34 -0.31; Mo(s) -0.35 -2.35 -0.19; Mo(s) -0.56 1.79 -0.16; Mo(s) 3.83 1.89 -0.21; Mo(s) 1.68 3.88 -0.31; Mo(s) -4.74 -2.44 -0.20; Mo(s) -2.54 -4.47 -0.31"}, "notes_on_the_results": {"doubts": ["It has a ring that lies on the slab, and holds its Mo by only one carbon, so it's well on the way to splitting."]}, "run_times": ["a search for a fragment's poses with the learned potential PET-MAD (186 atoms): 2,193 s on 16 vCPUs (AMD EPYC).", "relaxations with a learned potential, and not DFT (186 atoms): 42 s on one shared H100.", "rev-vdW-DF2 relaxation of a slab, 4 runs (162 to 186 atoms): 446 to 867 s each on 16 vCPUs (AMD EPYC, Intel Xeon).", "rev-vdW-DF2 single point on a slab, with a search for lower electronic states, 4 runs (162 to 186 atoms): 73 to 807 s each on 16 vCPUs (AMD EPYC, Intel Xeon).", "r²SCAN+rVV10 single point on a slab, with a search for lower electronic states, 2 runs (162 to 186 atoms): 229 to 339 s each on 16 vCPUs (AMD EPYC).", "optB88-vdW single point on a slab, with a search for lower electronic states, 2 runs (162 to 186 atoms): 88 to 128 s each on 16 vCPUs (AMD EPYC, Intel Xeon).", "RPBE single point on a slab, with a search for lower electronic states, 2 runs (162 to 186 atoms): 68 to 149 s each on 16 vCPUs (AMD EPYC, Intel Xeon).", "rev-vdW-DF2 force constants of an adsorbate by finite differences in the DFT code, 4 runs (186 atoms): 1,994 to 7,619 s each on 16 vCPUs (AMD EPYC, Intel Xeon)."]}